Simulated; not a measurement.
{"formula": "TiCoPt6", "space_group": "P4/mmm", "property": "magnetic ground state among collinear orders", "method": {"name": "r²SCAN", "program": "dft", "known_error": "On metals of V to Ni other than oxides and halides in our tests, it told rightly whether a magnet has a net moment or is an antiferromagnet in 82 of 96, made strong magnets' net moments 14% too large on average, and gave moments to 13 of 22 that have no magnetic order. Its competing phases and elements may have used any of our builds. Put on one zero, their energies agreed within 0.13 meV per atom in nine of ten, but about one magnetic run in fifty ended in another state."}, "notes": ["The moments are spins alone, and a site's is that within a sphere whose radius is about 0.4 of its atom's shortest bond.", "A label such as Pt1 counts that element's sites, in the structure's order.", "The values with spin–orbit coupling rest on a further run, with no atom moved and the spins started along c. All the others leave it out.", "Moments that are too large can reverse the polarisation's sign, as they do in iron.", "In our tests r²SCAN made most magnetic metals' net moments too large, a few by over half. A weak moment can be several times too large, and even a large one may not be real."], "caution": "Some of these results are doubtful; see the notes after them.", "values": {"magnetic_order": "ferromagnetic", "kind_of_order_is_decided_in_this_method": true, "net_moment_μB_per_formula_unit": 3.23, "magnetisation_T": 0.32, "site_moments_μB": {"Co": 2.38, "Pt1": 0.17, "Pt2": 0.15}, "spin_polarisation_at_fermi_level_percent": -9, "with_spin_orbit": {"sizes_of_spin_moments_μB": {"Co": 2.36, "Pt": 0.17}, "net_spin_moment_μB_per_formula_unit": 3.27}, "without_it_on_the_same_k_points": {"sizes_of_spin_moments_μB": {"Co": 2.37, "Pt": 0.18}, "net_spin_moment_μB_per_formula_unit": 3.33}, "list_of_orders": [{"order": "parallel spins", "energy_meV_per_magnetic_atom": 0}, {"order": "spins opposed in none of the Co–Co pairs at 3.88 Å and 1/4 at 5.52 Å", "energy_meV_per_magnetic_atom": 7.6}, {"order": "spins opposed in none of the Co–Co pairs at 3.88 Å and half at 5.52 Å", "energy_meV_per_magnetic_atom": 22}, {"order": "spins opposed in all of the Co–Co pairs at 3.88 Å and half at 5.52 Å", "energy_meV_per_magnetic_atom": 34}]}, "structure": {"cell": {"a": 5.519, "c": 3.883}, "sites": [["Ti", "1a", 0, 0, 0], ["Co", "1c", 0.5, 0.5, 0], ["Pt", "2f", 0, 0.5, 0], ["Pt", "4k", 0.2488, 0.2488, 0.5]], "relaxed_in": "r²SCAN", "starting_structure": "a calculated one from the Alexandria database"}, "ground_state": {"method": "r²SCAN", "program": "dft", "energy_above_hull_meV_per_atom": 0}, "notes_on_the_results": {"notes": ["By their coarse meshes of k-points, the list's energies can be several meV off.", "The polarisation is averaged over about 0.1 eV, and is negative since it favours the minority spin.", "This is the lowest state found from eight collinear starts. The list's distances and energies, per Co, are from rougher runs with fewer k-points, on the structure relaxed from parallel spins. With the two compared states relaxed and with the full k-points, the best other state of short period (spins opposed in none of the pairs at 3.88 Å and half at 5.52 Å) lies 15.9 meV per Co higher. An order that turns over less often, as with two layers up and two down, or unevenly, as with one spin in four, lies closer to parallel spins, at +8.2 meV per Co with the full k-points, but isn't counted as the best other state. The list leaves out further states, from +35 up."]}}